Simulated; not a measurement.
{"formula": "Na2CoP2O7", "space_group": "P4_2/mnm", "property": "infrared spectrum", "method": {"name": "r²SCAN+U (U = 2.3 eV on Co), from the harmonic vibrations at Γ and the Born charges, with those charges from Berry phases, and with the electronic permittivity in HSE06", "program": "dft", "known_error": "In our tests of r²SCAN on 200 measured infrared and Raman lines of 41 crystals, half of the frequencies were within 1.6% and nine in ten within 7%, soft ones worst, but no intensity was compared with a measurement; none of those tests was on a magnet."}, "notes": ["In our tests HSE06's electronic permittivity was 5% below the measured one in MnO, and 7 to 25% below PBEsol+U's in four oxides.", "By symmetry, the optical modes are 10A1g + 8B1g + 11B2g + 18Eg, seen in Raman spectra alone; 10A2u + 19Eu, seen in infrared spectra alone; and 6A1u + 7A2g + 10B1u + 5B2u, seen in neither.", "Only a few kinds of bond are examined in naming a mode's motion, so it may also stretch others.", "The lines are at their harmonic, transverse frequencies, and a negative one is imaginary. Stability away from Γ wasn't calculated. Intensities are areas, averaged over directions and for a mole of the formula as it's written. A relative one has the largest as 100, and is null where symmetry forbids the line. Brackets give the direction of the field that is absorbed. Only the main shares of the kinetic energy are given.", "The remaining notes are on the crystal's structure and ground state.", "A real form can lie above another if it is made at high pressure or temperature. DFT can also misrank two forms, as r²SCAN puts rutile above anatase, and hcp Co above bcc.", "In our tests on oxides, the gap in r²SCAN with a U missed measured ones by 0.5 eV on average, and was about as often too wide as too narrow.", "r²SCAN+U can choose the wrong magnetic order, or give one to a crystal that really has none."], "values": {"infrared_active_lines": 29, "strongest_line_cm-1": null, "as_calculated_for_the_unstable_structure": {"strongest_line_cm-1": 1070, "its_intensity_km_per_mol": 1828, "total_intensity_km_per_mol": 6470, "highest_polar_longitudinal_frequency_cm-1": 1227, "lines": [{"frequency_cm-1": -96, "symmetry": "Eg", "relative_intensity": null, "raman_active": true, "kinetic_energy": "O 92%", "motion": "bends P₂O₇ groups"}, {"frequency_cm-1": -73, "symmetry": "Eu (⊥ c)", "relative_intensity": 1, "raman_active": false, "kinetic_energy": "O 92%", "motion": "bends P₂O₇ groups"}, {"frequency_cm-1": 11, "symmetry": "Eg", "relative_intensity": null, "raman_active": true, "kinetic_energy": "O 49%, P 27%, Co 23%", "motion": "shifts P₂O₇ groups"}, {"frequency_cm-1": 23, "symmetry": "A2g", "relative_intensity": null, "raman_active": false, "kinetic_energy": "Na 82%, O 16%"}, {"frequency_cm-1": 28, "symmetry": "B1g", "relative_intensity": null, "raman_active": true, "kinetic_energy": "Na 86%"}, {"frequency_cm-1": 66, "symmetry": "Eu (⊥ c)", "relative_intensity": 3, "raman_active": false, "kinetic_energy": "Na 92%"}, {"frequency_cm-1": 73, "symmetry": "A2g", "relative_intensity": null, "raman_active": false, "kinetic_energy": "Na 74%, O 22%"}, {"frequency_cm-1": 73, "symmetry": "Eg", "relative_intensity": null, "raman_active": true, "kinetic_energy": "O 49%, Na 19%, Co 17%"}, {"frequency_cm-1": 77, "symmetry": "B1g", "relative_intensity": null, "raman_active": true, "kinetic_energy": "Na 58%, Co 28%"}, {"frequency_cm-1": 79, "symmetry": "A1u", "relative_intensity": null, "raman_active": false, "kinetic_energy": "Co 62%, O 35%"}, {"frequency_cm-1": 80, "symmetry": "B2u", "relative_intensity": null, "raman_active": false, "kinetic_energy": "O 82%, P 18%", "motion": "turns P₂O₇ groups"}, {"frequency_cm-1": 88, "symmetry": "A1u", "relative_intensity": null, "raman_active": false, "kinetic_energy": "O 82%, P 18%", "motion": "turns P₂O₇ groups"}, {"frequency_cm-1": 97, "symmetry": "Eu (⊥ c)", "relative_intensity": 0, "raman_active": false, "kinetic_energy": "Na 52%, Co 20%, O 17%"}, {"frequency_cm-1": 100, "symmetry": "Eg", "relative_intensity": null, "raman_active": true, "kinetic_energy": "O 42%, Co 38%, P 19%"}, {"frequency_cm-1": 103, "symmetry": "Eu (⊥ c)", "relative_intensity": 2, "raman_active": false, "kinetic_energy": "Na 83%"}, {"frequency_cm-1": 103, "symmetry": "Eg", "relative_intensity": null, "raman_active": true, "kinetic_energy": "O 68%"}, {"frequency_cm-1": 112, "symmetry": "B1g", "relative_intensity": null, "raman_active": true, "kinetic_energy": "O 54%, Na 19%, P 18%", "motion": "turns P₂O₇ groups"}, {"frequency_cm-1": 118, "symmetry": "B2g", "relative_intensity": null, "raman_active": true, "kinetic_energy": "Co 45%, O 31%"}, {"frequency_cm-1": 120, "symmetry": "Eu (⊥ c)", "relative_intensity": 8, "raman_active": false, "kinetic_energy": "Na 39%, O 30%, Co 18%"}, {"frequency_cm-1": 133, "symmetry": "B1u", "relative_intensity": null, "raman_active": false, "kinetic_energy": "O 39%, Na 37%, P 24%", "motion": "shifts P₂O₇ groups"}, {"frequency_cm-1": 135, "symmetry": "Eu (⊥ c)", "relative_intensity": 0, "raman_active": false, "kinetic_energy": "O 45%, Co 23%, Na 22%"}, {"frequency_cm-1": 137, "symmetry": "A2u (∥ c)", "relative_intensity": 2, "raman_active": false, "kinetic_energy": "Na 96%"}, {"frequency_cm-1": 142, "symmetry": "B1u", "relative_intensity": null, "raman_active": false, "kinetic_energy": "Na 60%, O 26%"}, {"frequency_cm-1": 142, "symmetry": "Eg", "relative_intensity": null, "raman_active": true, "kinetic_energy": "Na 70%, O 21%"}, {"frequency_cm-1": 143, "symmetry": "B1g", "relative_intensity": null, "raman_active": true, "kinetic_energy": "O 38%, Na 37%, Co 24%"}, {"frequency_cm-1": 144, "symmetry": "A1g", "relative_intensity": null, "raman_active": true, "kinetic_energy": "Na 58%, O 27%"}, {"frequency_cm-1": 145, "symmetry": "A2u (∥ c)", "relative_intensity": 4, "raman_active": false, "kinetic_energy": "Na 44%, O 37%, Co 17%"}, {"frequency_cm-1": 149, "symmetry": "A2g", "relative_intensity": null, "raman_active": false, "kinetic_energy": "O 46%, Na 41%"}, {"frequency_cm-1": 150, "symmetry": "Eu (⊥ c)", "relative_intensity": 5, "raman_active": false, "kinetic_energy": "O 70%"}, {"frequency_cm-1": 155, "symmetry": "A1g", "relative_intensity": null, "raman_active": true, "kinetic_energy": "Na 97%"}, {"frequency_cm-1": 159, "symmetry": "B2g", "relative_intensity": null, "raman_active": true, "kinetic_energy": "Na 88%"}, {"frequency_cm-1": 159, "symmetry": "Eg", "relative_intensity": null, "raman_active": true, "kinetic_energy": "Na 91%"}, {"frequency_cm-1": 174, "symmetry": "B2g", "relative_intensity": null, "raman_active": true, "kinetic_energy": "Na 60%, O 35%"}, {"frequency_cm-1": 178, "symmetry": "Eu (⊥ c)", "relative_intensity": 3, "raman_active": false, "kinetic_energy": "Na 84%"}, {"frequency_cm-1": 190, "symmetry": "B1u", "relative_intensity": null, "raman_active": false, "kinetic_energy": "O 56%, Na 36%", "motion": "bends P₂O₇ groups"}, {"frequency_cm-1": 198, "symmetry": "A2u (∥ c)", "relative_intensity": 8, "raman_active": false, "kinetic_energy": "Na 38%, O 35%"}, {"frequency_cm-1": 201, "symmetry": "A1g", "relative_intensity": null, "raman_active": true, "kinetic_energy": "O 44%, Na 29%, P 27%", "motion": "shifts P₂O₇ groups"}, {"frequency_cm-1": 204, "symmetry": "B2u", "relative_intensity": null, "raman_active": false, "kinetic_energy": "O 100%", "motion": "bends P₂O₇ groups"}, {"frequency_cm-1": 215, "symmetry": "B2g", "relative_intensity": null, "raman_active": true, "kinetic_energy": "O 37%, Na 25%, Co 20%"}, {"frequency_cm-1": 220, "symmetry": "A2u (∥ c)", "relative_intensity": 0, "raman_active": false, "kinetic_energy": "O 48%, Co 34%"}, {"frequency_cm-1": 222, "symmetry": "A2g", "relative_intensity": null, "raman_active": false, "kinetic_energy": "O 96%", "motion": "bends P₂O₇ groups"}, {"frequency_cm-1": 230, "symmetry": "A1u", "relative_intensity": null, "raman_active": false, "kinetic_energy": "O 81%, Co 19%", "motion": "bends P₂O₇ groups"}, {"frequency_cm-1": 231, "symmetry": "B1u", "relative_intensity": null, "raman_active": false, "kinetic_energy": "Na 65%, O 30%"}, {"frequency_cm-1": 231, "symmetry": "A1g", "relative_intensity": null, "raman_active": true, "kinetic_energy": "O 73%, Na 15%", "motion": "bends P₂O₇ groups"}, {"frequency_cm-1": 237, "symmetry": "B1g", "relative_intensity": null, "raman_active": true, "kinetic_energy": "O 83%, Co 16%", "motion": "bends P₂O₇ groups"}, {"frequency_cm-1": 244, "symmetry": "B2g", "relative_intensity": null, "raman_active": true, "kinetic_energy": "O 49%, Co 19%, P 17%"}, {"frequency_cm-1": 266, "symmetry": "Eg", "relative_intensity": null, "raman_active": true, "kinetic_energy": "Co 54%, O 40%"}, {"frequency_cm-1": 275, "symmetry": "Eu (⊥ c)", "relative_intensity": 4, "raman_active": false, "kinetic_energy": "O 47%, Co 46%"}, {"frequency_cm-1": 300, "symmetry": "B1u", "relative_intensity": null, "raman_active": false, "kinetic_energy": "O 92%", "motion": "bends P₂O₇ groups"}, {"frequency_cm-1": 307, "symmetry": "Eg", "relative_intensity": null, "raman_active": true, "kinetic_energy": "O 76%, P 16%", "motion": "bends P₂O₇ groups"}, {"frequency_cm-1": 311, "symmetry": "A1g", "relative_intensity": null, "raman_active": true, "kinetic_energy": "O 93%", "motion": "bends P₂O₇ groups"}, {"frequency_cm-1": 313, "symmetry": "A2u (∥ c)", "relative_intensity": 0, "raman_active": false, "kinetic_energy": "O 86%", "motion": "bends P₂O₇ groups"}, {"frequency_cm-1": 318, "symmetry": "Eu (⊥ c)", "relative_intensity": 4, "raman_active": false, "kinetic_energy": "O 71%, P 19%", "motion": "bends P₂O₇ groups"}, {"frequency_cm-1": 321, "symmetry": "B2g", "relative_intensity": null, "raman_active": true, "kinetic_energy": "O 86%", "motion": "bends P₂O₇ groups"}, {"frequency_cm-1": 328, "symmetry": "Eg", "relative_intensity": null, "raman_active": true, "kinetic_energy": "O 72%, Co 24%"}, {"frequency_cm-1": 335, "symmetry": "Eu (⊥ c)", "relative_intensity": 7, "raman_active": false, "kinetic_energy": "O 75%, Co 20%"}, {"frequency_cm-1": 458, "symmetry": "A1u", "relative_intensity": null, "raman_active": false, "kinetic_energy": "O 82%, Co 17%", "motion": "bends P₂O₇ groups"}, {"frequency_cm-1": 466, "symmetry": "B2u", "relative_intensity": null, "raman_active": false, "kinetic_energy": "O 75%, P 25%", "motion": "bends P₂O₇ groups"}, {"frequency_cm-1": 468, "symmetry": "Eg", "relative_intensity": null, "raman_active": true, "kinetic_energy": "O 90%", "motion": "bends P₂O₇ groups"}, {"frequency_cm-1": 482, "symmetry": "B1g", "relative_intensity": null, "raman_active": true, "kinetic_energy": "O 87%", "motion": "bends P₂O₇ groups"}, {"frequency_cm-1": 483, "symmetry": "A2g", "relative_intensity": null, "raman_active": false, "kinetic_energy": "O 72%, P 27%", "motion": "bends P₂O₇ groups"}, {"frequency_cm-1": 486, "symmetry": "Eu (⊥ c)", "relative_intensity": 32, "raman_active": false, "kinetic_energy": "O 90%", "motion": "bends P₂O₇ groups"}, {"frequency_cm-1": 495, "symmetry": "A1u", "relative_intensity": null, "raman_active": false, "kinetic_energy": "O 61%, P 38%", "motion": "bends P₂O₇ groups"}, {"frequency_cm-1": 495, "symmetry": "A2u (∥ c)", "relative_intensity": 1, "raman_active": false, "kinetic_energy": "O 96%", "motion": "bends P₂O₇ groups"}, {"frequency_cm-1": 498, "symmetry": "B1u", "relative_intensity": null, "raman_active": false, "kinetic_energy": "O 100%", "motion": "bends P₂O₇ groups"}, {"frequency_cm-1": 499, "symmetry": "B1g", "relative_intensity": null, "raman_active": true, "kinetic_energy": "O 58%, P 38%", "motion": "bends P₂O₇ groups"}, {"frequency_cm-1": 508, "symmetry": "B2u", "relative_intensity": null, "raman_active": false, "kinetic_energy": "O 85%, P 15%", "motion": "bends P₂O₇ groups"}, {"frequency_cm-1": 510, "symmetry": "Eg", "relative_intensity": null, "raman_active": true, "kinetic_energy": "O 54%, P 43%", "motion": "bends P₂O₇ groups"}, {"frequency_cm-1": 511, "symmetry": "A1g", "relative_intensity": null, "raman_active": true, "kinetic_energy": "O 99%", "motion": "bends P₂O₇ groups"}, {"frequency_cm-1": 513, "symmetry": "B2g", "relative_intensity": null, "raman_active": true, "kinetic_energy": "O 96%", "motion": "bends P₂O₇ groups"}, {"frequency_cm-1": 515, "symmetry": "A2g", "relative_intensity": null, "raman_active": false, "kinetic_energy": "O 90%", "motion": "bends P₂O₇ groups"}, {"frequency_cm-1": 516, "symmetry": "Eu (⊥ c)", "relative_intensity": 20, "raman_active": false, "kinetic_energy": "O 57%, P 39%", "motion": "bends P₂O₇ groups"}, {"frequency_cm-1": 548, "symmetry": "Eg", "relative_intensity": null, "raman_active": true, "kinetic_energy": "O 69%, P 26%", "motion": "bends P₂O₇ groups"}, {"frequency_cm-1": 556, "symmetry": "Eu (⊥ c)", "relative_intensity": 1, "raman_active": false, "kinetic_energy": "O 70%, P 25%", "motion": "bends P₂O₇ groups"}, {"frequency_cm-1": 594, "symmetry": "Eg", "relative_intensity": null, "raman_active": true, "kinetic_energy": "O 81%", "motion": "bends P₂O₇ groups"}, {"frequency_cm-1": 619, "symmetry": "Eu (⊥ c)", "relative_intensity": 2, "raman_active": false, "kinetic_energy": "O 83%", "motion": "bends P₂O₇ groups"}, {"frequency_cm-1": 629, "symmetry": "B1u", "relative_intensity": null, "raman_active": false, "kinetic_energy": "O 71%, P 29%", "motion": "bends P₂O₇ groups"}, {"frequency_cm-1": 635, "symmetry": "A2u (∥ c)", "relative_intensity": 8, "raman_active": false, "kinetic_energy": "O 77%, P 18%", "motion": "bends P₂O₇ groups"}, {"frequency_cm-1": 639, "symmetry": "A1g", "relative_intensity": null, "raman_active": true, "kinetic_energy": "O 72%, P 28%", "motion": "bends P₂O₇ groups"}, {"frequency_cm-1": 659, "symmetry": "B2g", "relative_intensity": null, "raman_active": true, "kinetic_energy": "O 75%, P 21%", "motion": "bends P₂O₇ groups"}, {"frequency_cm-1": 684, "symmetry": "B1u", "relative_intensity": null, "raman_active": false, "kinetic_energy": "P 52%, O 47%", "motion": "stretches P–O symmetrically"}, {"frequency_cm-1": 691, "symmetry": "A2u (∥ c)", "relative_intensity": 2, "raman_active": false, "kinetic_energy": "P 58%, O 42%", "motion": "stretches P–O symmetrically"}, {"frequency_cm-1": 703, "symmetry": "A1g", "relative_intensity": null, "raman_active": true, "kinetic_energy": "O 52%, P 48%", "motion": "stretches P–O symmetrically"}, {"frequency_cm-1": 715, "symmetry": "B2g", "relative_intensity": null, "raman_active": true, "kinetic_energy": "O 52%, P 48%", "motion": "stretches P–O symmetrically"}, {"frequency_cm-1": 903, "symmetry": "Eg", "relative_intensity": null, "raman_active": true, "kinetic_energy": "O 80%, P 20%", "motion": "stretches P–O"}, {"frequency_cm-1": 916, "symmetry": "Eu (⊥ c)", "relative_intensity": 79, "raman_active": false, "kinetic_energy": "O 80%, P 20%", "motion": "stretches P–O"}, {"frequency_cm-1": 1011, "symmetry": "Eg", "relative_intensity": null, "raman_active": true, "kinetic_energy": "O 99%", "motion": "stretches P–O"}, {"frequency_cm-1": 1017, "symmetry": "Eu (⊥ c)", "relative_intensity": 7, "raman_active": false, "kinetic_energy": "O 98%", "motion": "stretches P–O"}, {"frequency_cm-1": 1023, "symmetry": "A2u (∥ c)", "relative_intensity": 1, "raman_active": false, "kinetic_energy": "O 82%, P 18%", "motion": "stretches P–O symmetrically"}, {"frequency_cm-1": 1027, "symmetry": "B1u", "relative_intensity": null, "raman_active": false, "kinetic_energy": "O 83%, P 17%", "motion": "stretches P–O symmetrically"}, {"frequency_cm-1": 1036, "symmetry": "B2g", "relative_intensity": null, "raman_active": true, "kinetic_energy": "O 80%, P 20%", "motion": "stretches P–O symmetrically"}, {"frequency_cm-1": 1037, "symmetry": "A1g", "relative_intensity": null, "raman_active": true, "kinetic_energy": "O 81%, P 19%", "motion": "stretches P–O symmetrically"}, {"frequency_cm-1": 1055, "symmetry": "Eg", "relative_intensity": null, "raman_active": true, "kinetic_energy": "O 56%, P 44%", "motion": "stretches P–O antisymmetrically"}, {"frequency_cm-1": 1056, "symmetry": "A1u", "relative_intensity": null, "raman_active": false, "kinetic_energy": "O 59%, P 41%", "motion": "stretches P–O antisymmetrically"}, {"frequency_cm-1": 1070, "symmetry": "Eu (⊥ c)", "relative_intensity": 100, "raman_active": false, "kinetic_energy": "O 56%, P 44%", "motion": "stretches P–O antisymmetrically"}, {"frequency_cm-1": 1074, "symmetry": "B1g", "relative_intensity": null, "raman_active": true, "kinetic_energy": "O 58%, P 42%", "motion": "stretches P–O antisymmetrically"}, {"frequency_cm-1": 1124, "symmetry": "B2u", "relative_intensity": null, "raman_active": false, "kinetic_energy": "O 58%, P 42%", "motion": "stretches P–O antisymmetrically"}, {"frequency_cm-1": 1145, "symmetry": "Eg", "relative_intensity": null, "raman_active": true, "kinetic_energy": "O 56%, P 44%", "motion": "stretches P–O antisymmetrically"}, {"frequency_cm-1": 1156, "symmetry": "A2g", "relative_intensity": null, "raman_active": false, "kinetic_energy": "O 58%, P 42%", "motion": "stretches P–O antisymmetrically"}, {"frequency_cm-1": 1159, "symmetry": "B1u", "relative_intensity": null, "raman_active": false, "kinetic_energy": "O 56%, P 44%", "motion": "stretches P–O antisymmetrically"}, {"frequency_cm-1": 1169, "symmetry": "Eu (⊥ c)", "relative_intensity": 2, "raman_active": false, "kinetic_energy": "O 57%, P 43%", "motion": "stretches P–O antisymmetrically"}, {"frequency_cm-1": 1172, "symmetry": "A2u (∥ c)", "relative_intensity": 46, "raman_active": false, "kinetic_energy": "O 54%, P 45%", "motion": "stretches P–O antisymmetrically"}, {"frequency_cm-1": 1184, "symmetry": "A1g", "relative_intensity": null, "raman_active": true, "kinetic_energy": "O 56%, P 44%", "motion": "stretches P–O antisymmetrically"}, {"frequency_cm-1": 1232, "symmetry": "B2g", "relative_intensity": null, "raman_active": true, "kinetic_energy": "O 55%, P 45%", "motion": "stretches P–O antisymmetrically"}]}}, "structure": {"cell": {"a": 7.751, "c": 10.257}, "sites": [["Na", "4f", 0.1451, 0.1451, 0], ["Na", "4g", 0.3064, 0.6936, 0], ["Co", "4d", 0, 0.5, 0.25], ["P", "8j", 0.3616, 0.3616, 0.2083], ["O", "4e", 0, 0, 0.3478], ["O", "8j", 0.3627, 0.3627, 0.3548], ["O", "16k", 0.0803, 0.6935, 0.3561]], "relaxed_in": "r²SCAN+U (U = 2.3 eV on Co)", "starting_structure": "a calculated one from the Materials Project"}, "ground_state": {"method": "r²SCAN+U", "program": "dft", "energy_above_hull_meV_per_atom": 11, "magnetic_order": "antiferromagnetic"}, "notes_on_the_results": {"notes": ["No line or strength counts as a value, since the structure is unstable.", "The Born charges, as means over directions and each element's atoms, are 1.16 for Na, 2.11 for Co, 3.29 for P and −1.57 for O. A line's dipole needn't follow from the mean Born charges, since their principal values run from 1.29 to 2.52 for Co, from 2.55 to 3.67 for P and from −3.46 to −0.98 for O.", "An imaginary frequency means that in r²SCAN+U the crystal would distort along that vibration. Moving the atoms along the vibration at 96i cm⁻¹ would lower the space group to P2_1/c or C2/m, or further, depending on how its components are combined.", "The remaining notes are on the crystal's structure and ground state.", "The crystal lies 11 meV per atom above another structure of this formula, one built by analogy with a form of Na₂ZnP₂O₇, in space group P2_1/c."]}, "run_times": {"this_property": ["r²SCAN+U finite-difference Γ-point phonons with their ground state (48 atoms, 3×3×3 k-mesh, spin-polarised): 40 min on 16 vCPUs (Intel Xeon).", "r²SCAN+U single point with Berry-phase polarisation, 26 runs (48 atoms, 3×3×3 k-mesh, spin-polarised): 21 s to 1.9 min each on 16 vCPUs, summing to 21 min.", "HSE06 single point (48 atoms, 4 k-points, spin-polarised): 2.6 min on 16 vCPUs (AMD EPYC).", "HSE06 DFPT permittivity and Born charges with their ground state (48 atoms, 4 k-points, further k-points of its own for the field's response, spin-polarised): 7.0 min on 32 vCPUs (Intel Xeon).", "Together these used 21 vCPU-hours."]}}